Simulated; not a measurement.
{"formula": "CsVSe3", "space_group": "C222_1", "property": "band gap", "method": {"name": "HSE06, without phonons or spin–orbit coupling", "program": "dft", "known_error": "In our tests HSE06 closed several narrow gaps, of up to 0.3 eV, and an optical one of 0.75 eV. A zero can also be false where the real crystal has a lower symmetry."}, "notes": ["The calculation keeps the crystal's symmetry, so it could miss a gap that needs orbitals or charges to order, or atoms to pair."], "structure": {"cell": {"a": 7.445, "b": 13.041, "c": 5.745}, "sites": [["Cs", "4b", 0, 0.1755, 0.25], ["V", "4a", 0.5541, 0, 0], ["Se", "4b", 0, 0.6498, 0.25], ["Se", "8c", 0.2371, 0.426, 0.2732]], "relaxed_in": "r²SCAN+rVV10", "starting_structure": "a calculated one from the Open Quantum Materials Database"}, "values": {"band_gap_eV": 0.0}, "ground_state": {"method": "r²SCAN+rVV10", "program": "dft", "energy_above_hull_meV_per_atom": 13, "band_gap_eV": 0.0, "magnetic_order": "none"}, "notes_on_the_results": {"notes": ["The valence and conduction bands overlap, by at least 0.21 eV."]}, "run_times": {"this_property": ["HSE06 single point with band energies (10 atoms, 48 k-points, bands at 8 k-points): 52 s on 16 vCPUs (Intel Xeon).", "HSE06 single point (10 atoms, 48 k-points): 30 s on 16 vCPUs (Intel Xeon).", "Together these used 22 vCPU-minutes."]}}